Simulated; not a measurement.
{"formula": "Ba2AgAu3As4", "space_group": "P-4m2", "property": "Bader charges", "method": {"name": "r²SCAN, with Bader's analysis of the density", "program": "our DFT code", "known_error": "In our tests on over 100 crystals, our DFT code's and VASP's mean charges of an element differed by 0.01 e in the median, and by about 0.3 e at most, in perchlorates, where our DFT code's match a calculation with all the electrons."}, "notes": ["Sites are numbered by element in the order of the structure's list, and are given only where an element's atoms differ by 0.05 e or more.", "A Bader charge is not an oxidation state: in a salt it's usually smaller, and in an alloy it also counts how the atoms share the space.", "Our own script averages the atoms' charges, and gives any maximum of the density on a bond between two like atoms of a non-metal or metalloid to those atoms.", "Electrons between the atoms, as in an electride, count as an atom's unless the density has a maximum there.", "The values leave out spin–orbit coupling."], "structure": {"cell": {"a": 4.711, "c": 10.486}, "sites": [["Ba", "2g", 0, 0.5, 0.2513], ["Ag", "1a", 0, 0, 0], ["Au", "1b", 0.5, 0.5, 0], ["Au", "2g", 0, 0.5, 0.6171], ["As", "1c", 0.5, 0.5, 0.5], ["As", "1d", 0, 0, 0.5], ["As", "2g", 0, 0.5, 0.8665]], "relaxed_in": "r²SCAN", "starting_structure": "a calculated one from the Alexandria database"}, "values": {"mean_charges_e": {"Ba": 1.37, "Ag": 0.04, "Au": -0.48, "As": -0.33}, "charges_of_unlike_sites_e": {"Au1": -0.43, "Au2": -0.51, "As1": -0.17, "As2": -0.17, "As3": -0.49}, "mean_basin_volumes_Å3": {"Ba": 25.6, "Ag": 20.3, "Au": 23.9, "As": 22.4}}, "ground_state": {"method": "r²SCAN", "program": "our DFT code", "energy_above_hull_meV_per_atom": 60, "magnetic_order": "none"}, "run_times": {"this_property": ["Our DFT code, r²SCAN single point with Bader charges (10 atoms, 384 k-points): 48 s on 4 vCPUs (AMD EPYC)."]}}